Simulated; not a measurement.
{"formula": "Pt5Zn2Si", "space_group": "Pbam", "property": "Bader charges", "method": {"name": "r²SCAN, with Bader's analysis of the density", "program": "our DFT code", "known_error": "In our tests on over 100 crystals, our DFT code's and VASP's mean charges of an element differed by 0.01 e in the median, and by about 0.3 e at most, in perchlorates, where our DFT code's match a calculation with all the electrons."}, "notes": ["Sites are numbered by element in the order of the structure's list, and are given only where an element's atoms differ by 0.05 e or more.", "A Bader charge is not an oxidation state: in a salt it's usually smaller, and in an alloy it also counts how the atoms share the space.", "Our own script averages the atoms' charges, and gives any maximum of the density on a bond between two like atoms of a non-metal or metalloid to those atoms.", "Electrons between the atoms, as in an electride, count as an atom's unless the density has a maximum there.", "The values leave out spin–orbit coupling."], "structure": {"cell": {"a": 5.477, "b": 10.496, "c": 3.997}, "sites": [["Pt", "2a", 0, 0, 0], ["Pt", "4g", 0.0811, 0.2709, 0], ["Pt", "4h", 0.1848, 0.5995, 0.5], ["Zn", "4h", 0.1541, 0.8538, 0.5], ["Si", "2c", 0, 0.5, 0]], "relaxed_in": "r²SCAN", "starting_structure": "a calculated one from the Alexandria database"}, "values": {"mean_charges_e": {"Pt": -0.59, "Zn": 0.76, "Si": 1.46}, "charges_of_unlike_sites_e": {"Pt1": -0.49, "Pt2": -0.57, "Pt3": -0.67}, "mean_basin_volumes_Å3": {"Pt": 17.5, "Zn": 9.7, "Si": 8.3}}, "ground_state": {"method": "r²SCAN", "program": "our DFT code", "energy_above_hull_meV_per_atom": 15, "magnetic_order": "none"}, "run_times": {"this_property": ["Our DFT code, r²SCAN single point with Bader charges (16 atoms, 360 k-points): 21 s on 16 vCPUs (AMD EPYC)."]}}